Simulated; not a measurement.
{"formula": "Ba2YNbO6", "space_group": "I4/m", "property": "relaxed structure and formation energy", "method": {"name": "r²SCAN", "program": "dft", "known_error": "On oxides and halides in our tests, it missed measured formation enthalpies by 0.07 eV per atom and volumes by 1% on average. Its competing phases and elements may have used any of our builds. Put on one zero, their energies agreed within 0.13 meV per atom in nine of ten, but about one magnetic run in fifty ended in another state."}, "notes": ["A learned potential took the relaxation's first steps, and DFT finished it. No distortion of lower symmetry was looked for, except any that an order of spins or orbitals brings, so the crystal may be unstable against one.", "The hull is built from a list of measured and predicted phases of these elements, in the same method. Most of those were relaxed by a learned potential and then loosely by DFT, which in a few left the potential's cell as it was.", "In our tests the cohesive energies of 22 transition metals missed by 0.4 eV per atom on average, and a compound carries its elements' errors in proportion.", "A label such as O1 counts that element's sites, in the structure's order.", "The formation energy is relative to bcc Ba, hcp Y (ferromagnetic in r²SCAN, unlike the real metal; the moments lower that metal by about 40 meV per Y atom), bcc Nb and O₂ molecules.", "In a wide-gap oxide of Ti, V, Nb, Ta, Mo or W, the gap in r²SCAN is typically 0 to 15% below the measured edge of absorption, by our tests."], "structure": {"cell": {"a": 5.964, "c": 8.486}, "sites": [["Ba", "4d", 0, 0.5, 0.25], ["Y", "2a", 0, 0, 0], ["Nb", "2b", 0, 0, 0.5], ["O", "4e", 0, 0, 0.2643], ["O", "8h", 0.2375, 0.2917, 0]], "relaxed_in": "r²SCAN", "before_relaxation": {"source": "a guess, made by putting other elements into another crystal's structure, and relaxing or resizing it with learned potentials", "space_group": "I4/m", "cell": {"a": 5.965, "c": 8.491}, "sites": [["Ba", "4d", 0, 0.5, 0.25], ["Y", "2a", 0, 0, 0], ["Nb", "2b", 0, 0, 0.5], ["O", "4e", 0, 0, 0.2644], ["O", "8h", 0.2402, 0.2887, 0]]}}, "values": {"formation_energy_eV_per_atom": -3.396, "energy_above_hull_meV_per_atom": 0, "cohesive_energy_eV_per_atom": 6.56, "band_gap_eV": 3.6, "gap_is_direct": false, "least_direct_gap_eV": 3.62, "density_g_per_cm3": 6.08, "volume_Å3_per_atom": 15.09, "magnetic_order": "none", "dimensions_of_bonding": 3, "is_polar": false, "nearest_neighbours_Å": {"Nb–O": 2.0, "Y–O": 2.24, "Ba–O": 2.84}, "neighbours": {"Ba": "12 O (4 at 2.84, 4 at 2.98 and 4 at 3.16 Å) [BaO₁₂ cuboctahedron]", "Y": "6 O at 2.24 Å [YO₆ octahedron]", "Nb": "6 O at 2.00 Å [NbO₆ octahedron]", "O1": "1 Nb at 2.00 Å, 1 Y at 2.24 Å and 4 Ba at 2.98 Å", "O2": "1 Nb at 2.00 Å, 1 Y at 2.24 Å and 4 Ba (2 at 2.84 and 2 at 3.16 Å)"}, "shortest_distances_of_other_pairs_Å": {"Ba–Y": 3.66, "Ba–Nb": 3.66}, "lowest_mixture_of_other_formulas": [{"formula": "Ba4Nb2O9", "space_group": "P6_3/m", "share_of_atoms": 0.75, "formation_energy_eV_per_atom": -3.145, "structure_is_from": "the Materials Project"}, {"formula": "Y2O3", "space_group": "Ia-3", "share_of_atoms": 0.25, "formation_energy_eV_per_atom": -3.871, "structure_is_from": "the Materials Project"}], "energy_above_that_mixture_meV_per_atom": -69}, "measured": ["Measured at an unlisted temperature, in space group Fm-3m: a = 8.432 Å (Fu and IJdo, Journal of Solid State Chemistry 179, 1022, 2006; COD 1528502). The relaxed volume is 0.7% larger. The relaxed crystal is less symmetric than the measured one: its cell's shape differs by strains of up to 0.4%, and its atoms are displaced by up to 0.23 Å.", "The measured isotropic Young's modulus is 217 ± 15 GPa, by nanoindentation, on a polycrystal, for the crystal whose published structure has space group Fm-3m (Solodovnikov et al., Ceramics International, 2026).", "The measured heat capacity is 20.49 J/(K·mol of atoms), at 300 K, by differential scanning calorimetry, for the crystal whose published structure has space group Fm-3m (Solodovnikov et al., Ceramics International, 2026).", "The measured linear thermal expansion is 7.6 × 10⁻⁶/K, at 273 K, by x-ray diffraction, on a powder, for the crystal whose published structure has space group Fm-3m (Solodovnikov et al., Ceramics International, 2026).", "The measured highest Raman-active phonon that isn't an LO mode is about 806 cm⁻¹, by Raman scattering, on a polycrystal, for the crystal whose published structure has space group Fm-3m (Solodovnikov et al., Ceramics International, 2026).", "Measured on Ba2YNbO6 (Fm-3m): band gap 3.8 eV (powder, diffuse reflectance).", "Measured on YBa2NbO6 (Fm-3m): density 6.11 g/cm³.", "Measured on Ba2YNbO6 (Fm-3m): volume 14.99 Å³/atom (diffraction)."], "notes_on_the_results": {"notes": ["Through its 12 O, Ba shares faces with 6 Ba, 4 Y and 4 Nb, and corners with 12 Ba. Through its 6 O, Y shares faces with 8 Ba, and corners with 6 Nb. Through its 6 O, Nb shares faces with 8 Ba, and corners with 6 Y.", "Another structure of this formula, one built by analogy with a form of Ba₂NdNbO₆, in space group C2/m, is level with the crystal, and has nearly the same volume.", "Another structure of this formula, a measured one (COD 1528502) in space group Fm-3m, lies 2 meV per atom above the crystal, which counts as a tie, and has nearly the same volume.", "The relaxed crystal is itself among the listed phases, one built by analogy with a form of Ba₂TbNbO₆.", "No moments survive from a start with parallel spins.", "The band gap is indirect, from the zone-boundary point k = (0, 0, 1) to the zone-boundary point k = (0.5, 0.5, 0). The least direct gap lies at the zone-boundary point k = (0.5, 0.5, 0). Here k is in the reciprocal axes of the conventional cell."]}, "run_times": {"relaxation_and_ground_state": ["The learned potential PET-MAD, first guess at the structure, which DFT may not use (10 atoms): 11 s on 4 vCPUs (AMD EPYC).", "r²SCAN single point, 2 runs (10 atoms): 9 s (4×4×4 k-mesh, spin-polarised) and 12 s (245 k-points) on 4 vCPUs (AMD EPYC).", "r²SCAN relaxation (10 atoms, 4×4×4 k-mesh, 5 steps): 11 s on 4 vCPUs (AMD EPYC).", "r²SCAN single point with band energies, 2 runs (10 atoms, 4×4×4 k-mesh): 9 s (bands at 35 k-points) and 11 s (bands at 77 k-points) on 4 vCPUs (AMD EPYC).", "Together these used 4.2 vCPU-minutes."]}}